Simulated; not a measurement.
{"formula": "SnGe7Te8", "space_group": "R3m", "property": "core-level shift in X-ray photoemission", "of": {"line": "Ge 3d", "reference": "germanium, in space group 227"}, "method": {"name": "r²SCAN without spin–orbit coupling, with a core electron taken out of one atom in a supercell of 64 atoms, and the valence electrons relaxed (ΔSCF). Our own script subtracts the reference crystal's result", "program": "VASP 6.6.1, with our DFT code and pydefect 0.10.1 for a charged supercell's images", "known_error": "In our tests on 31 lines of mostly covalent crystals with a gap and no oxygen or halogen, it missed the measured shifts by 0.3 eV on average, usually too high, and by about 0.9 in diamond, AlN and ZnS, while in ionic oxides most shifts were about 1 eV too high."}, "notes": ["The hole leaves the supercell charged. The screening part includes a correction of +0.05 eV for its periodic images, with the electrons' permittivity of 31.5 to 39.0 that our DFT code gives in r²SCAN.", "Counted from the valence band's top, as the known error's measurements of such crystals are too, a shift tells as much of that top as of the atom's charge. Counted from the Fermi level, as most spectra are, the line would lie higher by up to that top's real distance from the conduction band. The top is r²SCAN's, whose error differs between kinds of state, so a small shift between two crystals with unlike tops may be the functional's.", "If the valence band's top is mainly of the p states of Te, spin–orbit coupling would raise it, and the shift with it, by tenths of an eV.", "The reference is counted from its valence band's top, so the shift is higher than it would be from its Fermi level, by up to its gap. The reference's hole is corrected for its periodic images, and that is subtracted with it.", "The sites of Ge are numbered as the structure lists them, and a value without a site is the mean over its atoms.", "A positive shift is a higher binding energy than the reference's. The initial-state part is from the level's depth in the ground state, and the screening part is positive where the hole is screened less well than in the reference. Satellites, vibrations and surfaces are left out.", "The level's depth is from the crystal's own cell, and the screening part from two runs of the supercell with the same settings, with the hole and without. There the hole's atom is a species of its own, and the others may have softer PAW files.", "The reference was calculated at its measured structure."], "caution": "The crystal's structure or ground state is in some doubt; see the notes after the results.", "values": {"binding_energy_from_the_valence_band_top_eV": 29.94, "binding_energy_shift_eV": 0.58, "initial_state_part_eV": 0.64, "screening_part_eV": -0.06, "binding_energy_from_the_valence_band_top_by_site_eV": {"Ge1": 29.89, "Ge2": 29.94, "Ge3": 29.95}, "binding_energy_shift_by_site_eV": {"Ge1": 0.53, "Ge2": 0.58, "Ge3": 0.59}, "initial_state_part_by_site_eV": {"Ge1": 0.6, "Ge2": 0.64, "Ge3": 0.65}, "screening_part_by_site_eV": {"Ge1": -0.07, "Ge2": -0.06, "Ge3": -0.06}, "counted_from": "the valence band's top", "reference_counted_from": "the valence band's top"}, "structure": {"cell": {"a": 8.415, "c": 21.837}, "sites": [["Sn", "3a", 0, 0, 0], ["Ge", "3a", 0, 0, 0.4979], ["Ge", "9b", 0.1672, 0.8328, 0.3267], ["Ge", "9b", 0.1662, 0.8338, 0.8279], ["Te", "3a", 0, 0, 0.2611], ["Te", "3a", 0, 0, 0.7614], ["Te", "9b", 0.1619, 0.8381, 0.5923], ["Te", "9b", 0.1685, 0.8315, 0.0964]], "relaxed_in": "r²SCAN+rVV10", "starting_structure": "an ordered model of a disordered alloy, made by putting other elements into a structure from the Materials Project or the Crystallography Open Database and relaxing it with the learned potential PET-OMat"}, "ground_state": {"method": "r²SCAN+rVV10", "program": "our DFT code", "energy_above_hull_meV_per_atom": 30, "magnetic_order": "none"}, "notes_on_the_results": {"notes": ["The remaining notes are on the crystal's structure and ground state.", "In r²SCAN+rVV10, a gap as narrow as this crystal's is often half the real one, or less."]}, "run_times": {"this_property": ["Our DFT code, r²SCAN DFPT permittivity and Born charges with their ground state (16 atoms, 108 k-points, 768-point k-mesh for the density and further k-points of its own for the field's response): 12 min on 16 vCPUs (AMD EPYC).", "Our DFT code, r²SCAN DFPT permittivity and Born charges with their ground state (2 atoms, 9×9×9 k-mesh, further k-points of its own for the field's response): 6 s on 4 vCPUs (AMD EPYC).", "pydefect, image-charge correction, 2 runs: 1 to 3 s each on 4 vCPUs.", "Its runs, timed or not, include those on its reference."]}}